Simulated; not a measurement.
{"property": "segregation of a dopant, solute or vacancy to a planar fault", "host": "Cu", "host_structure": "fcc", "fault": "extrinsic stacking fault on (1 1 1)", "guest": "Ga on a site of Cu", "series": ["Guests on sites of Cu at the extrinsic stacking fault on (1 1 1) in fcc Cu"], "definition": "A segregation energy is that of the cell with the guest at a site, less that with it at the reference, 12.4 Å from the fault's middle. A negative one means that the fault binds the guest.", "method": "r²SCAN, with plane waves and PAW, in a fixed periodic cell of 156 sites, in which the faults lie 27 Å apart and the guest 8.8 Å from its images. The learned potential PET-MAD, which knows no charge, relaxed 15 starts, with the guest or its neighbours pushed off each site. r²SCAN relaxed every atom, from each ideal site, keeping each start's symmetry. The plane waves faded out smoothly about a cutoff of 450 eV, with Gaussian smearing of 0.2 eV, and energies are taken to zero width. It was relaxed on 4×4×1 k-points, and its energy is on 7×7×2. The DFT code's search for lower electronic states ran on each final structure, on the coarser mesh, and included magnetic ones. PBEsol and RPBE repeated the main sites as single points on r²SCAN's structures, at 360 and 360 eV. The structures were scaled by 0.997 for PBEsol and 1.027 for RPBE, which brings the pure host to that functional's own volume. There is no spin–orbit coupling, and no vibration or temperature. Neighbours are listed out to 3.08 Å, or to 1.22 times the nearest one's distance if that is more.", "known_errors": "No segregation energy has been checked directly. The changes that they imply in an intrinsic fault's energy missed their check against four measured alloys of Cu and Ag, with 5 to 10% of solute: all fell, as measured, but the median error was 75% (8 mJ/m²), and the three of Cu fell too far. Wider or longer cells, or denser k-meshes, moved the energies of ten substitutional solutes in nonmagnetic elemental metals by 0.005 eV (5%) on average, and at most by 0.02. Larger cells weren't tried in compounds. A search with three times the starts and no symmetry changed one of 13 cases drawn at random, none of them an interstitial, by over 0.01 eV. That was Ni in TiN, by 0.06, which can leave its site in several directions. A metal's expansion is an estimate, corrected by the finer mesh's stress and a guessed stiffness, and can differ by 0.05 Å from its relaxed structure's.", "segregation_energy_on_the_site_nearest_the_fault's_middle_eV": {"r2SCAN": -0.051, "PBEsol": -0.057, "RPBE": -0.034}, "agreement": "The methods agree on the sign. They span 0.023, or 49% of their mean size.", "lowest_site_near_the_fault": {"height_ang": -2.07, "segregation_energy_eV": {"r2SCAN": -0.055, "PBEsol": -0.056, "RPBE": -0.04}}, "sites": [{"height_ang": 0.0, "segregation_energy_eV": {"r2SCAN": -0.051, "PBEsol": -0.057, "RPBE": -0.034}, "r2SCAN": {"without_the_guest": {"stacking": "cubic", "neighbours_ang": "12 Cu at 2.529", "bader_charge_e": 0.0}, "neighbours_ang": "6 Cu at 2.546, 6 Cu at 2.553", "move_off_the_site_ang": 0.0, "bader_charge_e": 0.27, "segregation_on_the_coarser_mesh_eV": -0.021}}, {"height_ang": -2.07, "segregation_energy_eV": {"r2SCAN": -0.055, "PBEsol": -0.056, "RPBE": -0.04}, "r2SCAN": {"without_the_guest": {"stacking": "hexagonal", "neighbours_ang": "12 Cu at 2.530", "bader_charge_e": 0.0}, "neighbours_ang": "6 Cu at 2.545, 6 Cu at 2.551", "move_off_the_site_ang": 0.0, "bader_charge_e": 0.27, "segregation_on_the_coarser_mesh_eV": -0.035}}, {"height_ang": -4.14, "segregation_energy_eV": {"r2SCAN": -0.026}, "r2SCAN": {"without_the_guest": {"stacking": "cubic", "neighbours_ang": "9 Cu at 2.528, 3 Cu at 2.532", "bader_charge_e": 0.0}, "neighbours_ang": "6 Cu at 2.546, 6 Cu at 2.553", "move_off_the_site_ang": 0.0, "bader_charge_e": 0.27, "segregation_on_the_coarser_mesh_eV": -0.018}}, {"height_ang": -10.33, "segregation_energy_eV": {"r2SCAN": 0.0}, "r2SCAN": {"without_the_guest": {"stacking": "cubic", "neighbours_ang": "12 Cu at 2.528", "bader_charge_e": 0.0}, "neighbours_ang": "6 Cu at 2.545, 6 Cu at 2.553", "move_off_the_site_ang": 0.0, "bader_charge_e": 0.27, "segregation_on_the_coarser_mesh_eV": 0.0}}, {"height_ang": -12.39, "role": "the reference", "stands_at_eV": 0.0, "r2SCAN": {"without_the_guest": {"stacking": "cubic", "neighbours_ang": "12 Cu at 2.528", "bader_charge_e": 0.0}, "neighbours_ang": "6 Cu at 2.545, 6 Cu at 2.553", "move_off_the_site_ang": 0.0, "bader_charge_e": 0.27}}], "change_in_the_fault's_energy_for_each_percent_of_those_sites_mJ_per_m2": {"about": "It's an estimate for dilute guests spread at random, with no segregation. One part sums the energies on the 5 atomic planes of Cu nearest the fault, and is uncertain by about 0.7, from the reference alone. The other is from the fault's own stress, as each per cent changes the lattice by +0.085%, taken as alike along all axes.", "r2SCAN": -5.9, "its_parts": {"from_the_sites": -6.1, "from_the_lattice": 0.3}}, "relaxation_volume_at_the_reference_from_the_cell's_pressure_r2SCAN_ang3": 2.9, "clean_fault_r2SCAN": {"energy_mJ_per_m2": 52.7, "expansion_along_the_normal_ang": 0.01, "volume_for_each_site_ang3": 11.43}, "perfect_crystal_r2SCAN": {"space_group": "Fm-3m (225)", "unstrained_cell_to_which_the_indices_refer": {"a_ang": 3.576, "b_ang": 3.576, "c_ang": 3.576, "alpha": 90.0, "beta": 90.0, "gamma": 90.0}, "bulk_modulus_at_fixed_shape_and_sites_GPa": 162}, "structures_r2SCAN": {"about": "The atoms are those nearest the guest, in Å from it, with z along the fault's normal.", "cell_ang": [[7.585, -4.379, 0.0], [0.0, 8.759, 0.0], [0.0, 0.0, 26.848]], "at_a_height_of_0.0_ang": ["Ga 0.000 0.000 0.000", "Cu 1.273 2.205 0.000", "Cu 2.546 0.000 0.000", "Cu -1.273 -2.205 0.000", "Cu 1.273 -2.205 0.000", "Cu -2.546 0.000 0.000", "Cu -1.273 2.205 0.000", "Cu -1.274 -0.736 -2.086", "Cu 0.000 1.472 -2.086", "Cu -1.274 0.736 2.086", "Cu 1.274 -0.736 -2.086", "Cu 0.000 -1.472 2.086", "Cu 1.274 0.736 2.086", "Cu -2.531 -1.461 2.078", "Cu 2.531 1.461 -2.078", "Cu 2.531 -1.461 2.078", "Cu 0.000 -2.922 -2.078", "Cu 0.000 2.922 2.078", "Cu -2.531 1.461 -2.078", "Cu 0.000 0.000 -4.147", "Cu 0.000 0.000 4.147", "Cu 3.793 2.190 0.000", "Cu 0.000 4.379 0.000", "Cu 3.793 -2.190 0.000", "Cu -1.264 3.654 -2.072", "Cu -2.532 2.922 2.072", "Cu 2.532 -2.922 -2.072", "Cu 1.264 -3.654 2.072"], "at_the_reference": ["Ga 0.000 0.000 0.000", "Cu 1.273 2.204 0.000", "Cu 2.545 0.000 0.000", "Cu -1.273 -2.204 0.000", "Cu 1.273 -2.204 0.000", "Cu -2.545 0.000 0.000", "Cu -1.273 2.204 0.000", "Cu 1.274 0.736 -2.086", "Cu 0.000 -1.471 -2.086", "Cu -1.274 0.736 -2.086", "Cu -1.274 -0.736 2.086", "Cu 1.274 -0.736 2.086", "Cu 0.000 1.471 2.086", "Cu 2.531 1.461 2.076", "Cu -2.531 -1.461 -2.075", "Cu 0.000 -2.923 2.076", "Cu 2.531 -1.461 -2.075", "Cu -2.531 1.461 2.076", "Cu 0.000 2.923 -2.075", "Cu 3.793 2.190 0.000", "Cu 0.000 -4.379 0.000", "Cu -3.793 2.190 0.000", "Cu 2.532 -2.921 2.070", "Cu 1.264 -3.654 -2.070", "Cu -1.264 3.654 2.070", "Cu -2.532 2.921 -2.070", "Cu 1.264 0.730 4.142", "Cu -1.264 -0.730 -4.143", "Cu 0.000 -1.459 4.142", "Cu 1.264 -0.730 -4.143"]}, "run_times": ["r²SCAN relaxation of the perfect crystal, in the DFT code (1 atoms): 12 s on 8 vCPUs (AMD EPYC).", "r²SCAN relaxation of a fault, with single points of it and of the perfect crystal, in the DFT code (13 atoms): 270 s on 16 vCPUs (AMD EPYC).", "a search of a guest's sites and forms on the learned potential PET-MAD (156 atoms): 50 s on 16 vCPUs (Intel Xeon).", "r²SCAN runs of the wide cell without a guest, in the DFT code, 2 runs (156 atoms): 120 to 492 s each on 16 vCPUs (Intel Xeon, Intel Xeon 6975P-C).", "r²SCAN relaxation and single point of a guest at one site, in the DFT code, 5 runs (156 atoms): 1,345 to 2,321 s each on 16 vCPUs (AMD EPYC, AMD EPYC 9755, Intel Xeon 6975P-C).", "PBEsol search for the perfect crystal's volume, in the DFT code (1 atoms): 4 s on 8 vCPUs (AMD EPYC).", "PBEsol single points on r²SCAN's structures, in the DFT code, 3 runs (156 atoms): 409 to 905 s each on 16 vCPUs (AMD EPYC 9R45, Intel Xeon).", "RPBE search for the perfect crystal's volume, in the DFT code (1 atoms): 6 s on 8 vCPUs (AMD EPYC).", "RPBE single points on r²SCAN's structures, in the DFT code, 3 runs (156 atoms): 391 to 567 s each on 16 vCPUs (Intel Xeon, Intel Xeon 6975P-C)."]}